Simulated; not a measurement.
{"material": "RuGa on β-Ga₂O₃(010)", "family": "contacts to zinc oxide and gallium oxide", "design": {"semiconductor": "beta-Ga2O3", "face": "(010)", "contact": "RuGa"}, "name": "RuGa on β-Ga₂O₃(010)", "semiconductor": "beta-Ga2O3", "semiconductor_face": "(010)", "contact": "RuGa", "contact_structure": "relaxed from COD 1523920", "contact_space_group": "Pm-3m", "spin": "none, so any magnetic order is left out", "terminating_element": null, "segregated_element": null, "method": "Periodic cells of alternating semiconductor and contact, each with two interfaces and its own orientation of the contact, which takes the strain. The learned potential PET-MAD chose each cell's endings and arrangement. The DFT code then relaxed all but the semiconductor's middle in r²SCAN (PAW, 480 eV). A barrier joins r²SCAN's Fermi level to the bulk's HSE06 band edges through the electrostatic potential in that middle. It and the interface energy are means of the cell's two interfaces. The interface energy is against the bulk semiconductor and the strained contact, whose strain energy is the learned potential's, at the chemical potentials given, which are in the middle of any range that is left free, and against the pure element for any added atoms. That with no reservoir has each cell at the potentials that favour it least, of those that the two crystals allow. A relaxation has settled once its forces are under 0.12 eV/Å and the next step promises under 0.03 eV, or once they are under 0.35 eV/Å and two steps have gained under 0.03 eV.", "check_against_measurements": {"summary": "This method failed its comparison with measurements on such contacts. Against published electron barriers of 28 contacts on ZnO and β-Ga₂O₃, it was 0.57 eV off (root mean square), and 0.28 eV too low on average. The difference between two contacts was 0.75 eV off, which is worse than the 0.25 eV of predicting none, as it makes barriers vary with the metal far more than measured ones do. Compounds and interface energies are unchecked. That comparison came before the search was made to favour stoichiometric faces, and a rerun of most of its cases was still worse than predicting none. The calculated gaps of ZnO and β-Ga₂O₃ are only 2.50 and 4.19 eV, against a measured 3.35 (as quoted in Allen's thesis, University of Canterbury, 2008) and 4.88 (as quoted by Mock et al., Physical Review B 96, 245205, 2017), so hole barriers are probably too low. So these values are this method's, and aren't known to be a real contact's.", "properties": {}}, "notes": ["with one cell, the barrier is that of the arrangement found, and another search could give a different one", "every interface is clean and at 0 K; the search lets the outer 3 to 4 Å of each crystal mix, which for a reactive metal can take up most or all of the contact, as that may be only 11 Å thick", "the search is short and can miss the lowest arrangement, and the barriers have no image lowering or band bending", "the k-mesh is shifted to leave out the zone's centre, so states at a band's very edge aren't sampled; a negative barrier means that the Fermi level lies in the band, and its size is rough", "in choosing the cells, any more or less O than a stoichiometric face has was priced at whichever end of the semiconductor's range of chemical potentials favours it least"], "caution": "Some of these results are doubtful; see the notes after them.", "electron_barrier_eV": 0.56, "hole_barrier_eV": 3.63, "hse06_band_gap_eV": 4.19, "interface_energy_J_per_m2": 1.42, "interface_energy_with_no_reservoir_J_per_m2": 1.72, "values_are": "means over the cells", "cells_without_a_result": 0, "barrier_standard_error_eV": 0.27, "barrier_standard_error_is": "from the 0.27 eV by which such a contact's cells usually scatter", "chemical_potentials_against_the_elements_eV": {"Ga": -0.32, "O": -3.26, "Ru": -0.32}, "cells": [{"contact_face": "(100)", "contact_strains_percent": [-0.8, -3.1], "area_angstrom2": 69.1, "formula": "Ga108O102Ru32", "electron_barrier_eV": 0.56, "hole_barrier_eV": 3.63, "interface_energy_J_per_m2": 1.42, "k_mesh": [6, 2, 1], "largest_force_eV_per_angstrom": 0.107, "relaxation_settled": true, "thickest_mixed_layer_angstrom": 0.0, "contact_atoms": 72, "contact_atoms_over_3.6_angstrom_from_the_semiconductors": 52, "structure_from_the_learned_potential": {"lattice_angstrom": [[5.808, 0.0, 0.0], [2.884, 11.902, 0.0], [-2.908, -2.968, 40.422]], "species": ["Ga", "Ga", "Ga", "Ga", "Ga", "Ga", "Ga", "Ga", "Ru", "Ru", "Ru", "Ru", "Ru", "Ru", "Ru", "Ru", "Ga", "Ga", "Ga", "Ga", "Ga", "Ga", "Ga", "Ga", "Ga", "Ga", "O", "O", "O", "O", "O", "O", "Ga", "Ga", "O", "O", "Ga", "Ga", "Ga", "Ga", "O", "O", "O", "O", "O", "O", "Ga", "Ga", "O", "O", "O", "O", "Ga", "Ga", "O", "O", "O", "O", "Ga", "Ga", "Ga", "Ga", "O", "O", "Ga", "Ga", "Ga", "Ga", "O", "O", "O", "O", "O", "O", "Ga", "Ga", "Ga", "Ga", "O", "O", "O", "O", "O", "O", "Ga", "Ga", "Ga", "Ga", "O", "O", "O", "O", "O", "O", "Ga", "Ga", "Ga", "Ga", "O", "O", "O", "O", "O", "O", "Ga", "Ga", "Ga", "Ga", "O", "O", "O", "O", "O", "O", "Ga", "Ga", "Ga", "Ga", "O", "O", "O", "O", "O", "O", "Ga", "Ga", "Ga", "Ga", "O", "O", "O", "O", "O", "O", "Ga", "Ga", "Ga", "Ga", "O", "O", "O", "O", "O", "O", "Ga", "Ga", "Ga", "Ga", "O", "O", "O", "O", "O", "O", "O", "O", "Ga", "Ga", "Ga", "Ga", "O", "O", "O", "O", "Ga", "Ga", "O", "O", "O", "O", "Ga", "Ga", "O", "O", "O", "O", "O", "O", "Ga", "Ga", "Ga", "Ga", "O", "O", "Ga", "Ga", "O", "O", "O", "O", "O", "O", "Ga", "Ga", "Ga", "Ga", "Ga", "Ga", "Ga", "Ga", "Ga", "Ga", "Ru", "Ru", "Ru", "Ru", "Ru", "Ru", "Ru", "Ru", "Ga", "Ga", "Ga", "Ga", "Ga", "Ga", "Ga", "Ga", "Ru", "Ru", "Ru", "Ru", "Ru", "Ru", "Ru", "Ru", "Ga", "Ga", "Ga", "Ga", "Ga", "Ga", "Ga", "Ga", "Ru", "Ru", "Ru", "Ru", "Ru", "Ru", "Ru", "Ru"], "cartesian_positions_angstrom": [[0.007, -0.004, -17.274], [2.911, -0.003, -17.248], [2.91, 3.022, -17.178], [5.795, 8.888, -17.18], [5.802, 3.034, -17.168], [2.909, 8.876, -17.17], [5.785, 5.961, -17.062], [2.923, 5.953, -17.061], [1.439, 1.473, -15.782], [7.265, 10.428, -15.791], [4.334, 10.408, -15.682], [4.371, 1.502, -15.7], [7.261, 7.46, -15.54], [1.443, 4.446, -15.529], [4.344, 4.404, -15.419], [4.36, 7.502, -15.425], [-0.002, 0.003, -14.327], [2.92, 0.001, -14.311], [2.823, 2.825, -14.252], [5.88, 9.078, -14.252], [2.886, 6.016, -14.116], [5.814, 5.896, -14.116], [5.882, 2.874, -14.081], [2.813, 9.03, -14.083], [4.355, 1.012, -12.338], [4.33, 10.885, -12.349], [2.876, 2.285, -12.268], [5.813, 9.618, -12.27], [2.878, 9.68, -12.205], [5.811, 2.214, -12.208], [2.882, 5.915, -12.179], [5.814, 5.994, -12.178], [5.641, 7.799, -11.834], [3.047, 4.107, -11.838], [4.328, 0.013, -10.77], [4.364, 11.886, -10.781], [7.415, 9.988, -10.729], [1.276, 1.912, -10.733], [2.85, 6.965, -10.645], [5.84, 4.938, -10.648], [7.121, 7.998, -10.626], [1.568, 3.903, -10.629], [4.421, 7.868, -10.473], [4.267, 4.037, -10.477], [2.759, 2.056, -9.219], [5.932, 9.843, -9.22], [4.331, 1.047, -9.2], [4.361, 10.855, -9.206], [2.744, 9.979, -9.186], [5.948, 1.921, -9.188], [2.822, 5.962, -9.104], [5.872, 5.937, -9.105], [5.698, 7.87, -8.979], [2.992, 4.03, -8.98], [4.302, 0.06, -7.649], [4.394, 11.842, -7.654], [7.124, 8.044, -7.616], [1.567, 3.855, -7.616], [2.879, 7.026, -7.586], [5.811, 4.874, -7.586], [7.353, 10.047, -7.615], [1.338, 1.854, -7.617], [4.474, 7.928, -7.544], [4.216, 3.971, -7.544], [4.347, 10.836, -6.087], [4.344, 1.067, -6.085], [2.98, 4.048, -6.026], [5.711, 7.853, -6.026], [2.733, 9.96, -6.104], [5.958, 1.943, -6.105], [5.932, 9.848, -6.115], [2.759, 2.053, -6.114], [2.836, 5.986, -6.084], [5.86, 5.915, -6.085], [5.802, 4.873, -4.557], [2.89, 7.029, -4.557], [7.328, 10.013, -4.557], [1.364, 1.888, -4.557], [4.192, 3.996, -4.557], [4.5, 7.906, -4.557], [1.58, 3.888, -4.557], [7.111, 8.013, -4.557], [4.309, 0.045, -4.557], [4.382, 11.857, -4.557], [4.339, 10.824, -3.038], [4.352, 1.078, -3.038], [2.982, 4.062, -3.038], [5.709, 7.839, -3.038], [2.729, 9.947, -3.038], [5.962, 1.955, -3.038], [5.926, 9.839, -3.038], [2.766, 2.062, -3.038], [2.847, 5.996, -3.038], [5.844, 5.906, -3.038], [5.802, 4.873, -1.519], [2.89, 7.029, -1.519], [7.328, 10.013, -1.519], [1.364, 1.888, -1.519], [4.192, 3.996, -1.519], [4.5, 7.906, -1.519], [1.58, 3.888, -1.519], [7.111, 8.013, -1.519], [4.309, 0.045, -1.519], [4.382, 11.857, -1.519], [4.339, 10.824, 0.0], [4.352, 1.078, 0.0], [2.982, 4.062, 0.0], [5.709, 7.839, 0.0], [2.729, 9.947, 0.0], [5.962, 1.955, 0.0], [5.926, 9.839, 0.0], [2.766, 2.062, 0.0], [2.847, 5.996, 0.0], [5.844, 5.906, 0.0], [5.802, 4.873, 1.519], [2.89, 7.029, 1.519], [7.328, 10.013, 1.519], [1.364, 1.888, 1.519], [4.192, 3.996, 1.519], [4.5, 7.906, 1.519], [1.58, 3.888, 1.519], [7.111, 8.013, 1.519], [4.309, 0.045, 1.519], [4.382, 11.857, 1.519], [4.339, 10.824, 3.038], [4.352, 1.078, 3.038], [2.982, 4.062, 3.038], [5.709, 7.839, 3.038], [2.729, 9.947, 3.038], [5.962, 1.955, 3.038], [5.926, 9.839, 3.038], [2.766, 2.062, 3.038], [2.847, 5.996, 3.038], [5.844, 5.906, 3.038], [5.802, 4.873, 4.557], [2.89, 7.029, 4.557], [7.328, 10.013, 4.557], [1.364, 1.888, 4.557], [4.192, 3.996, 4.557], [4.5, 7.906, 4.557], [1.58, 3.888, 4.557], [7.111, 8.013, 4.557], [4.309, 0.045, 4.557], [4.382, 11.857, 4.557], [4.347, 10.836, 6.087], [4.344, 1.067, 6.085], [2.98, 4.05, 6.026], [5.711, 7.854, 6.026], [2.732, 9.96, 6.106], [5.958, 1.943, 6.103], [5.932, 9.848, 6.116], [2.759, 2.054, 6.116], [2.836, 5.988, 6.085], [5.861, 5.917, 6.083], [4.476, 7.929, 7.545], [4.217, 3.974, 7.543], [1.338, 1.855, 7.614], [7.353, 10.048, 7.618], [5.812, 4.877, 7.585], [2.88, 7.028, 7.587], [1.568, 3.857, 7.614], [7.124, 8.047, 7.619], [4.394, 11.842, 7.654], [4.301, 0.062, 7.65], [5.698, 7.872, 8.982], [2.993, 4.035, 8.977], [5.874, 5.939, 9.103], [2.823, 5.967, 9.106], [5.947, 1.925, 9.183], [2.741, 9.983, 9.19], [4.329, 1.05, 9.199], [4.359, 10.858, 9.208], [5.93, 9.846, 9.219], [2.758, 2.061, 9.218], [4.27, 4.036, 10.47], [4.426, 7.864, 10.478], [1.57, 3.902, 10.621], [7.122, 8.0, 10.633], [5.841, 4.938, 10.644], [2.851, 6.969, 10.648], [1.275, 1.915, 10.727], [7.411, 9.993, 10.735], [4.327, 0.021, 10.77], [4.364, 11.892, 10.782], [3.048, 4.107, 11.83], [5.64, 7.801, 11.846], [5.816, 5.99, 12.175], [2.885, 5.91, 12.177], [5.815, 2.234, 12.202], [2.883, 9.688, 12.202], [2.886, 2.291, 12.272], [5.819, 9.632, 12.257], [4.369, 1.021, 12.334], [4.334, 10.893, 12.353], [5.883, 2.878, 14.078], [2.81, 9.035, 14.069], [5.815, 5.889, 14.108], [2.883, 6.016, 14.109], [5.881, 9.085, 14.239], [2.822, 2.831, 14.25], [2.914, 0.017, 14.308], [5.791, 0.019, 14.318], [4.359, 7.505, 15.41], [4.342, 4.411, 15.426], [1.442, 4.452, 15.536], [7.258, 7.465, 15.527], [4.324, 10.416, 15.656], [4.364, 1.512, 15.707], [1.433, 1.482, 15.785], [7.257, 10.436, 15.781], [5.779, 5.961, 17.054], [2.918, 5.953, 17.054], [2.904, 8.881, 17.154], [5.798, 3.042, 17.169], [5.785, 8.894, 17.165], [2.901, 3.029, 17.179], [2.901, 0.01, 17.24], [5.811, 0.011, 17.266], [4.352, 1.529, 18.72], [1.451, 1.518, 18.748], [1.444, 4.496, 18.663], [7.248, 7.418, 18.644], [7.24, 10.412, 18.724], [4.349, 4.495, 18.646], [4.342, 7.417, 18.622], [4.338, 10.402, 18.707], [2.905, 0.036, 20.226], [5.806, 0.038, 20.225], [5.803, 3.01, 20.219], [5.798, 5.938, 20.197], [5.793, 8.907, 20.189], [2.899, 3.012, 20.221], [2.894, 5.936, 20.195], [2.887, 8.91, 20.188], [4.351, 1.532, 21.77], [1.449, 1.531, 21.79], [1.443, 4.454, 21.772], [7.248, 7.418, 21.696], [7.242, 10.436, 21.692], [4.349, 4.454, 21.755], [4.341, 7.427, 21.668], [4.335, 10.444, 21.701]]}, "structure_relaxed_in_r2scan": {"lattice_angstrom": [[5.808, 0.0, 0.0], [2.884, 11.902, 0.0], [-2.896, -3.019, 40.515]], "species": ["Ga", "Ga", "Ga", "Ga", "Ga", "Ga", "Ga", "Ga", "Ru", "Ru", "Ru", "Ru", "Ru", "Ru", "Ru", "Ru", "Ga", "Ga", "Ga", "Ga", "Ga", "Ga", "Ga", "Ga", "Ga", "Ga", "O", "O", "O", "O", "O", "O", "Ga", "Ga", "O", "O", "Ga", "Ga", "Ga", "Ga", "O", "O", "O", "O", "O", "O", "Ga", "Ga", "O", "O", "O", "O", "Ga", "Ga", "O", "O", "O", "O", "Ga", "Ga", "Ga", "Ga", "O", "O", "Ga", "Ga", "Ga", "Ga", "O", "O", "O", "O", "O", "O", "Ga", "Ga", "Ga", "Ga", "O", "O", "O", "O", "O", "O", "Ga", "Ga", "Ga", "Ga", "O", "O", "O", "O", "O", "O", "Ga", "Ga", "Ga", "Ga", "O", "O", "O", "O", "O", "O", "Ga", "Ga", "Ga", "Ga", "O", "O", "O", "O", "O", "O", "Ga", "Ga", "Ga", "Ga", "O", "O", "O", "O", "O", "O", "Ga", "Ga", "Ga", "Ga", "O", "O", "O", "O", "O", "O", "Ga", "Ga", "Ga", "Ga", "O", "O", "O", "O", "O", "O", "Ga", "Ga", "Ga", "Ga", "O", "O", "O", "O", "O", "O", "O", "O", "Ga", "Ga", "Ga", "Ga", "O", "O", "O", "O", "Ga", "Ga", "O", "O", "O", "O", "Ga", "Ga", "O", "O", "O", "O", "O", "O", "Ga", "Ga", "Ga", "Ga", "O", "O", "Ga", "Ga", "O", "O", "O", "O", "O", "O", "Ga", "Ga", "Ga", "Ga", "Ga", "Ga", "Ga", "Ga", "Ga", "Ga", "Ru", "Ru", "Ru", "Ru", "Ru", "Ru", "Ru", "Ru", "Ga", "Ga", "Ga", "Ga", "Ga", "Ga", "Ga", "Ga", "Ru", "Ru", "Ru", "Ru", "Ru", "Ru", "Ru", "Ru", "Ga", "Ga", "Ga", "Ga", "Ga", "Ga", "Ga", "Ga", "Ru", "Ru", "Ru", "Ru", "Ru", "Ru", "Ru", "Ru"], "cartesian_positions_angstrom": [[-0.001, 0.09, -17.268], [2.896, 0.08, -17.242], [2.86, 3.141, -17.218], [5.714, 8.974, -17.115], [5.833, 3.152, -17.2], [3.013, 8.97, -17.074], [5.714, 6.042, -17.039], [3.001, 6.036, -17.033], [1.433, 1.552, -15.719], [7.253, 10.481, -15.862], [4.337, 10.55, -15.244], [4.346, 1.652, -15.926], [7.282, 7.528, -15.586], [1.441, 4.549, -15.593], [4.339, 4.49, -15.288], [4.394, 7.553, -15.241], [-0.183, 0.184, -14.404], [3.1, 0.17, -14.296], [2.818, 2.9, -14.271], [5.981, 9.12, -14.183], [2.849, 6.072, -14.067], [5.868, 5.932, -14.063], [5.844, 2.905, -14.107], [2.787, 9.048, -14.025], [4.218, 0.981, -12.222], [4.351, 10.834, -12.488], [2.769, 2.26, -12.126], [5.875, 9.66, -12.135], [2.862, 9.693, -12.148], [5.714, 2.169, -12.202], [2.842, 5.924, -12.134], [5.827, 5.993, -12.128], [5.575, 7.81, -11.867], [3.033, 4.105, -11.858], [4.3, -0.002, -10.657], [4.338, 11.868, -10.876], [7.38, 9.975, -10.728], [1.233, 1.906, -10.814], [2.808, 6.977, -10.624], [5.827, 4.936, -10.625], [7.068, 7.982, -10.574], [1.553, 3.906, -10.582], [4.389, 7.868, -10.464], [4.248, 4.039, -10.474], [2.772, 2.06, -9.12], [5.906, 9.85, -9.148], [4.34, 1.06, -9.15], [4.338, 10.87, -9.278], [2.726, 9.979, -9.169], [5.974, 1.901, -9.191], [2.806, 5.964, -9.078], [5.844, 5.937, -9.075], [5.683, 7.874, -9.006], [2.975, 4.029, -9.004], [4.308, 0.056, -7.608], [4.382, 11.835, -7.68], [7.11, 8.04, -7.58], [1.566, 3.865, -7.576], [2.872, 7.025, -7.582], [5.803, 4.878, -7.579], [7.34, 10.044, -7.63], [1.364, 1.851, -7.649], [4.472, 7.916, -7.533], [4.206, 3.981, -7.537], [4.34, 10.846, -6.118], [4.355, 1.076, -6.082], [2.973, 4.045, -6.05], [5.71, 7.86, -6.051], [2.724, 9.971, -6.09], [5.98, 1.927, -6.1], [5.926, 9.855, -6.075], [2.765, 2.05, -6.071], [2.834, 5.985, -6.067], [5.851, 5.918, -6.066], [5.802, 4.873, -4.557], [2.89, 7.029, -4.557], [7.328, 10.013, -4.557], [1.364, 1.888, -4.557], [4.192, 3.996, -4.557], [4.5, 7.906, -4.557], [1.58, 3.888, -4.557], [7.111, 8.013, -4.557], [4.309, 0.045, -4.557], [4.382, 11.857, -4.557], [4.339, 10.824, -3.038], [4.352, 1.078, -3.038], [2.982, 4.062, -3.038], [5.709, 7.839, -3.038], [2.729, 9.947, -3.038], [5.962, 1.955, -3.038], [5.926, 9.839, -3.038], [2.766, 2.062, -3.038], [2.847, 5.996, -3.038], [5.844, 5.906, -3.038], [5.802, 4.873, -1.519], [2.89, 7.029, -1.519], [7.328, 10.013, -1.519], [1.364, 1.888, -1.519], [4.192, 3.996, -1.519], [4.5, 7.906, -1.519], [1.58, 3.888, -1.519], [7.111, 8.013, -1.519], [4.309, 0.045, -1.519], [4.382, 11.857, -1.519], [4.339, 10.824, 0.0], [4.352, 1.078, 0.0], [2.982, 4.062, 0.0], [5.709, 7.839, 0.0], [2.729, 9.947, 0.0], [5.962, 1.955, 0.0], [5.926, 9.839, 0.0], [2.766, 2.062, 0.0], [2.847, 5.996, 0.0], [5.844, 5.906, 0.0], [5.802, 4.873, 1.519], [2.89, 7.029, 1.519], [7.328, 10.013, 1.519], [1.364, 1.888, 1.519], [4.192, 3.996, 1.519], [4.5, 7.906, 1.519], [1.58, 3.888, 1.519], [7.111, 8.013, 1.519], [4.309, 0.045, 1.519], [4.382, 11.857, 1.519], [4.339, 10.824, 3.038], [4.352, 1.078, 3.038], [2.982, 4.062, 3.038], [5.709, 7.839, 3.038], [2.729, 9.947, 3.038], [5.962, 1.955, 3.038], [5.926, 9.839, 3.038], [2.766, 2.062, 3.038], [2.847, 5.996, 3.038], [5.844, 5.906, 3.038], [5.802, 4.873, 4.557], [2.89, 7.029, 4.557], [7.328, 10.013, 4.557], [1.364, 1.888, 4.557], [4.192, 3.996, 4.557], [4.5, 7.906, 4.557], [1.58, 3.888, 4.557], [7.111, 8.013, 4.557], [4.309, 0.045, 4.557], [4.382, 11.857, 4.557], [4.34, 10.846, 6.119], [4.354, 1.076, 6.081], [2.972, 4.046, 6.049], [5.71, 7.86, 6.051], [2.724, 9.972, 6.09], [5.979, 1.927, 6.099], [5.926, 9.856, 6.076], [2.764, 2.05, 6.071], [2.834, 5.986, 6.068], [5.85, 5.917, 6.066], [4.471, 7.916, 7.532], [4.205, 3.977, 7.535], [1.363, 1.85, 7.647], [7.339, 10.045, 7.628], [5.802, 4.875, 7.578], [2.871, 7.026, 7.582], [1.565, 3.863, 7.574], [7.108, 8.04, 7.58], [4.382, 11.833, 7.683], [4.307, 0.057, 7.608], [5.682, 7.869, 9.006], [2.974, 4.031, 9.0], [5.842, 5.932, 9.074], [2.805, 5.964, 9.078], [5.976, 1.899, 9.19], [2.723, 9.981, 9.166], [4.341, 1.062, 9.149], [4.334, 10.87, 9.284], [5.903, 9.849, 9.151], [2.77, 2.058, 9.122], [4.246, 4.04, 10.468], [4.388, 7.862, 10.462], [1.555, 3.91, 10.576], [7.063, 7.973, 10.568], [5.825, 4.934, 10.627], [2.807, 6.974, 10.628], [1.247, 1.906, 10.807], [7.366, 9.976, 10.72], [4.298, 0.003, 10.658], [4.334, 11.866, 10.887], [3.028, 4.103, 11.85], [5.577, 7.807, 11.863], [5.823, 5.99, 12.134], [2.846, 5.92, 12.14], [5.727, 2.199, 12.191], [2.85, 9.675, 12.127], [2.783, 2.257, 12.121], [5.868, 9.663, 12.118], [4.248, 0.994, 12.218], [4.33, 10.818, 12.492], [5.847, 2.936, 14.095], [2.777, 9.042, 14.002], [5.856, 5.937, 14.07], [2.862, 6.068, 14.076], [5.982, 9.131, 14.166], [2.852, 2.91, 14.272], [3.112, 0.199, 14.315], [5.601, 0.222, 14.395], [4.39, 7.579, 15.24], [4.347, 4.489, 15.335], [1.449, 4.541, 15.562], [7.277, 7.536, 15.57], [4.324, 10.573, 15.168], [4.348, 1.645, 16.017], [1.432, 1.576, 15.702], [7.257, 10.483, 15.846], [5.78, 6.034, 17.023], [2.937, 6.037, 17.024], [3.012, 8.95, 17.087], [5.876, 3.185, 17.218], [5.706, 8.951, 17.114], [2.821, 3.17, 17.236], [2.809, 0.04, 17.239], [5.905, 0.05, 17.267], [4.357, 1.62, 18.657], [1.463, 1.557, 18.902], [1.454, 4.535, 18.834], [7.257, 7.486, 18.567], [7.251, 10.427, 18.66], [4.352, 4.659, 18.633], [4.351, 7.452, 18.719], [4.343, 10.441, 18.757], [3.018, 0.058, 20.233], [5.708, 0.063, 20.233], [5.728, 3.085, 20.272], [5.807, 6.011, 20.292], [5.825, 8.948, 20.216], [2.991, 3.089, 20.286], [2.901, 6.013, 20.3], [2.871, 8.945, 20.224], [4.363, 1.655, 21.902], [1.459, 1.518, 21.714], [1.448, 4.478, 21.779], [7.248, 7.436, 21.869], [7.25, 10.366, 21.751], [4.371, 4.536, 21.988], [4.351, 7.522, 21.698], [4.34, 10.619, 21.704]]}}], "notes_on_the_results": {"notes": ["the search could add or remove atoms at the chemical potentials given, as if from a reservoir, and the interface energy includes what that gained; had the two crystals been their only source, with pure elements left over, the same cells would give 1.72 J/m², or less if those elements reacted in turn", "the valence edge is the highest level on the k-mesh, without spin–orbit coupling, so the gap and the hole barrier may be a little over this method's converged values"]}, "run_times": ["structure search with the learned potential PET-MAD, 2 runs (215 to 242 atoms): 808 to 1,330 s each on 16 vCPUs (AMD EPYC).", "r²SCAN relaxation (242 atoms): 1,366 s on 16 vCPUs (AMD EPYC).", "r²SCAN single point (242 atoms): 349 s on 60 vCPUs (AMD EPYC)."]}